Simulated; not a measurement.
{"material": "amorphous Ta₅₄Nb₂₄Zr₂₂ oxide", "family": "optical oxide films and glasses", "design": {"base": "Ta", "second": "Zr", "second_percent": 22, "third": "Nb", "third_percent": 24, "fourth": null, "fourth_percent": 0}, "nominal_atomic_percent": {"Nb": 7.08, "O": 70.5, "Ta": 15.93, "Zr": 6.49}, "method": "One cell of this glass, which learned potentials quenched from the melt and DFT then relaxed. One cell's values scatter about the glass's. Springs kept the hot anions from pairing. So fast a quench leaves more disorder than a real glass has, and the composition may really crystallise or unmix. VASP then calculated the cells in r²SCAN+rVV10 at one k-point, without spin. A cell counts as relaxed if no force is over 0.15 eV/Å. A learned potential proposes how the ions follow a strain or a field, and directions in which it slides are pinned. That can leave one cell's modulus a fifth too high. The moduli are Voigt's averages, an upper bound. Neighbours are counted within 1.32 times the cation's usual distance to its three nearest anions, and their means are over the cations. The mean bond length averages each kind of bond's median. The formation energy is from the elements' crystals and molecules, whose runs had their own cutoff and k-meshes, with no correction. The electrons' responses are plain r²SCAN's. The spectrum is of independent electrons on a finer mesh, with the empty bands raised by HSE06's shift. Tauc's line is fitted where α is 30,000 to 200,000 per cm, and no gap is given where it ends well below the cells' lowest transitions. The index is at 633 nm, from ε∞ in a finite field, with that spectrum's dispersion.", "check_against_measurements": {"summary": "Against measurements on dense films and bulk glasses of oxides and oxynitrides, this method's mean error, and its root-mean-square error in a change, were: density 1% low and 5% (45 cases); Young's modulus 18% low and 21% (29 cases); index 1% high and 3% (34 cases); dielectric constant κ 3% low and 37% (76 cases); Tauc gap 13% low and 23% (31 cases, and 1 with no value). Over amorphous materials of all sorts, they were 1% high and 2% for 50 bond lengths, and 1% high and 13% for 53 coordination numbers. No formation energy or thermal conductivity was compared.", "properties": {"density": {"bar": "met", "least_change_taken_as_resolved": "12%"}, "Young's modulus": {"bar": "missed, with an error in a change of 21% (23% among films), against a bar of 11% and 64% for predicting no change", "least_change_taken_as_resolved": "26%"}, "refractive index": {"bar": "missed, with an error in a change of 4.1% among films, against a bar of 3.5% and 19% for predicting no change", "least_change_taken_as_resolved": "7%"}, "dielectric constant κ": {"bar": "missed, with an error in a change of 37% (45% among films), against a bar of 15% and 90% for predicting no change", "least_change_taken_as_resolved": "57%"}, "Tauc gap": {"bar": "missed, with an error in a change of 23%, against a bar of 9% and 39% for predicting no change", "least_change_taken_as_resolved": "26%"}, "mean bond length": {"bar": "missed, with an error in a change of 2.7% among films, against a bar of 2% and 22% for predicting no change", "least_change_taken_as_resolved": "4%"}, "mean coordination number": {"bar": "missed, with an error in a change of 13% (15% among films), against a bar of 10% and 69% for predicting no change", "least_change_taken_as_resolved": "17%"}}}, "atoms_in_the_cell": {"Nb": 7, "O": 69, "Ta": 15, "Zr": 7}, "density_g_per_cm3": 6.121, "youngs_modulus_gpa": 83.878, "mean_coordination": 5.69, "mean_bond_length_angstrom": 1.997, "formation_energy_ev_per_atom": -3.099, "bulk_modulus_gpa": 67.129, "shear_modulus_gpa": 32.467, "failures": [], "structure_from_the_learned_potential": {"cubic_cell_side_angstrom": 11.201, "positions_angstrom": {"Nb": [[2.647, 6.753, 0.729], [11.106, 1.809, 4.463], [7.957, 2.116, 2.792], [2.349, 10.647, 4.639], [10.34, 9.441, 5.716], [4.929, 5.026, 3.133], [9.402, 10.853, 1.627]], "O": [[1.135, 6.288, 10.671], [10.208, 8.121, 0.446], [11.186, 8.124, 4.366], [10.603, 4.296, 0.567], [4.249, 11.117, 4.474], [4.425, 10.702, 8.343], [6.494, 10.826, 6.275], [9.578, 1.51, 1.86], [8.355, 6.091, 0.24], [5.847, 8.901, 3.792], [8.422, 9.17, 9.36], [7.262, 8.6, 0.732], [1.628, 9.912, 3.108], [11.028, 2.306, 6.207], [6.04, 4.679, 7.177], [3.255, 8.639, 4.721], [4.134, 6.773, 8.156], [0.785, 2.917, 2.739], [4.434, 6.467, 4.347], [5.314, 1.902, 9.222], [9.347, 9.07, 2.541], [3.661, 7.557, 10.66], [8.862, 4.67, 8.587], [10.453, 7.871, 6.738], [7.567, 7.023, 8.257], [1.774, 8.34, 9.043], [2.143, 7.296, 2.541], [10.378, 0.13, 4.377], [2.686, 0.947, 1.987], [9.744, 10.556, 7.173], [4.466, 6.655, 1.887], [9.548, 2.98, 3.949], [9.759, 1.529, 8.938], [3.602, 3.783, 3.077], [5.812, 4.635, 1.486], [7.3, 0.076, 8.9], [5.6, 8.677, 9.492], [8.674, 10.904, 11.141], [3.855, 9.445, 1.8], [1.461, 8.488, 0.555], [5.408, 2.047, 6.606], [2.998, 10.29, 10.388], [7.805, 0.039, 2.876], [6.932, 1.846, 4.455], [8.3, 3.937, 1.929], [0.052, 10.494, 1.36], [10.943, 10.01, 9.648], [0.411, 3.816, 9.005], [8.239, 2.934, 6.661], [6.221, 4.401, 4.355], [1.073, 10.082, 5.889], [10.187, 6.495, 2.332], [1.764, 1.226, 4.596], [0.262, 5.099, 4.11], [4.146, 2.5, 0.539], [7.503, 6.834, 3.016], [6.483, 1.991, 1.728], [1.502, 2.591, 0.077], [8.481, 6.282, 5.877], [8.525, 9.109, 5.139], [10.314, 7.026, 9.125], [3.384, 8.938, 7.168], [5.794, 7.307, 6.327], [5.853, 11.088, 11.175], [10.675, 5.157, 6.848], [6.092, 5.393, 10.027], [2.297, 6.319, 6.113], [2.481, 4.773, 0.817], [7.236, 2.927, 10.683]], "Ta": [[5.682, 1.758, 11.059], [2.485, 2.759, 1.692], [6.619, 3.27, 5.939], [7.201, 4.608, 0.272], [0.858, 4.314, 10.704], [6.938, 9.624, 10.395], [5.934, 6.15, 8.319], [8.592, 7.432, 1.583], [9.269, 6.264, 7.713], [5.777, 0.568, 7.862], [3.825, 7.4, 6.237], [0.183, 8.18, 10.085], [3.593, 8.966, 9.149], [9.39, 10.885, 8.981], [4.192, 8.172, 3.099]], "Zr": [[2.259, 10.455, 1.009], [0.408, 6.375, 5.512], [6.229, 10.948, 4.389], [7.324, 7.531, 4.933], [0.2, 8.372, 2.33], [10.348, 4.392, 2.615], [10.059, 3.19, 7.8]]}}, "structure_relaxed_by_dft": {"cubic_cell_side_angstrom": 11.148, "positions_angstrom": {"Nb": [[2.657, 6.706, 0.722], [11.033, 1.791, 4.437], [7.925, 2.125, 2.817], [2.329, 10.596, 4.608], [10.27, 9.4, 5.689], [4.95, 5.02, 3.091], [9.358, 10.806, 1.634]], "O": [[1.133, 6.255, 10.64], [10.154, 8.092, 0.458], [11.129, 8.067, 4.353], [10.553, 4.264, 0.524], [4.22, 11.063, 4.479], [4.473, 10.615, 8.33], [6.493, 10.813, 6.271], [9.557, 1.52, 1.895], [8.337, 6.074, 0.21], [5.852, 8.901, 3.764], [8.408, 9.107, 9.316], [7.201, 8.547, 0.707], [1.592, 9.851, 3.074], [10.929, 2.273, 6.176], [5.999, 4.751, 7.174], [3.226, 8.596, 4.655], [4.018, 6.777, 8.099], [0.767, 2.882, 2.727], [4.502, 6.484, 4.33], [5.281, 1.923, 9.189], [9.29, 9.028, 2.542], [3.645, 7.532, 10.591], [8.831, 4.642, 8.624], [10.376, 7.81, 6.712], [7.555, 7.018, 8.216], [1.749, 8.275, 8.963], [2.124, 7.211, 2.523], [10.298, 0.1, 4.345], [2.708, 0.923, 2.047], [9.711, 10.507, 7.152], [4.475, 6.64, 1.86], [9.472, 3.002, 3.953], [9.742, 1.54, 8.964], [3.6, 3.798, 3.059], [5.801, 4.603, 1.451], [7.295, 0.078, 8.86], [5.608, 8.479, 9.353], [8.624, 10.858, 11.094], [3.811, 9.414, 1.761], [1.47, 8.451, 0.548], [5.329, 2.085, 6.577], [2.966, 10.226, 10.302], [7.765, 0.057, 2.875], [6.906, 1.861, 4.47], [8.261, 3.917, 1.9], [0.052, 10.476, 1.322], [10.917, 9.978, 9.641], [0.488, 3.774, 8.926], [8.152, 2.895, 6.72], [6.228, 4.395, 4.33], [1.057, 10.004, 5.85], [10.132, 6.46, 2.328], [1.736, 1.229, 4.588], [0.259, 5.041, 4.089], [4.121, 2.463, 0.543], [7.434, 6.783, 2.991], [6.453, 1.971, 1.72], [1.492, 2.527, 0.099], [8.422, 6.219, 5.841], [8.46, 9.044, 5.121], [10.278, 6.966, 9.093], [3.333, 8.955, 7.08], [5.752, 7.359, 6.363], [5.807, 10.99, 11.077], [10.597, 5.094, 6.814], [6.054, 5.391, 9.987], [2.286, 6.258, 6.052], [2.505, 4.716, 0.774], [7.235, 2.884, 10.6]], "Ta": [[5.67, 1.729, 11.029], [2.485, 2.725, 1.713], [6.562, 3.318, 5.968], [7.201, 4.573, 0.225], [0.893, 4.266, 10.641], [6.884, 9.534, 10.291], [5.863, 6.251, 8.326], [8.539, 7.398, 1.569], [9.218, 6.228, 7.689], [5.765, 0.609, 7.835], [3.781, 7.38, 6.175], [0.189, 8.136, 10.049], [3.564, 8.902, 9.048], [9.365, 10.852, 8.972], [4.218, 8.169, 3.06]], "Zr": [[2.211, 10.44, 0.966], [0.392, 6.324, 5.485], [6.211, 10.94, 4.384], [7.251, 7.468, 4.918], [0.212, 8.312, 2.323], [10.297, 4.367, 2.574], [10.014, 3.18, 7.798]]}}, "run_times": ["melt and quench on the learned potential PET-MAD-S 1.6 (with VASP's single points, to correct its pressure), 6 runs (98 to 102 atoms): 7,153 to 8,324 s each on 4 vCPUs (AMD EPYC).", "r²SCAN+rVV10 relaxation in VASP, 6 runs (98 to 102 atoms): 404 to 1,402 s each on 16 vCPUs (AMD EPYC, Intel Xeon).", "r²SCAN response to a field in VASP, 4 runs (98 to 102 atoms): 1,533 to 3,661 s each on 16 vCPUs (AMD EPYC, Intel Xeon).", "r²SCAN+rVV10 force constants in VASP, 4 runs (98 to 102 atoms): 626 to 986 s each on 16 vCPUs (AMD EPYC, Intel Xeon).", "r²SCAN+rVV10 elastic constants in VASP, 6 runs (98 to 102 atoms): 795 to 2,036 s each on 16 vCPUs (AMD EPYC, Intel Xeon).", "HSE06 levels in VASP, 4 runs (98 to 102 atoms): 170 to 376 s each on 16 vCPUs (AMD EPYC, Intel Xeon).", "r²SCAN optical spectrum in VASP, 4 runs (98 to 102 atoms): 609 to 1,188 s each on 16 vCPUs (AMD EPYC)."]}